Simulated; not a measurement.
{"formula": "Y3GaO6", "space_group": "Cmc2_1", "property": "lattice thermal conductivity", "of": {"temperature_K": 600}, "method": {"name": "the phonons' Boltzmann equation with three-phonon, four-phonon and isotope scattering, and wave-like tunnelling between branches, on forces from r²SCAN", "program": "The DFT code, phono3py 4.13 and FourPhonon 1.3, with our own scripts for the force constants", "known_error": "In our test of r²SCAN near 300 K on 44 crystals that are bonded in three dimensions, it lay typically 13% above single crystals' measured values and 50% above polycrystals', and one in ten was off by a factor of 2."}, "notes": ["The crystal is taken as perfectly ordered, and any mixing of its elements on one kind of site, as in a solid solution, would usually lower the conductivity, and greatly if their masses differ widely.", "The conductivity is a mean over directions, for the perfect lattice as it is at 0 K, whether or not that survives to this temperature.", "The force constants were fitted to the forces in 70 randomly displaced supercells, with Born charges found by perturbation theory with r²SCAN.", "The strongest bonds set the cubic forces' share, which says little of a loosely held atom.", "The carriers' medians are weighted by the heat that each mode carries, and that of the free path needn't be the product of the other two. These medians follow whichever modes still carry the heat, so more scattering can raise them.", "Branches are counted from the lowest at each wavevector.", "The phonons' mesh has 270 wavevectors, and a listed mode's share of the heat is that of all its equivalent wavevectors together. The modes nearest Γ also stand for the longer waves that the mesh misses, so their shares, and those of the lowest frequencies, depend on the mesh.", "Tunnelling between branches is in the conductivity, and is left out of the shares of the heat and of the medians. Tunnelling isn't calculated again for any figure in grains, with one isotope or without four-phonon scattering.", "The grains' walls are taken to scatter every phonon.", "Wavevectors q are in the reciprocal axes of the conventional cell.", "The remaining notes are on the crystal's structure and ground state.", "The gap in r²SCAN is typically 20 to 30% too narrow, by our tests."], "values": {"conductivity_W_per_m_K": 3.0, "conductivity_by_axis_W_per_m_K": {"a": 3.0, "b": 2.4, "c": 3.7}, "isotopically_pure_conductivity_W_per_m_K": 3.0, "conductivity_in_100_nm_grains_W_per_m_K": 2.5, "lattice_thermal_diffusivity_mm2_per_s": 1.0, "isochoric_heat_capacity_MJ_per_m3_K": 2.93, "heat_carriers": {"median_free_path_nm": 20, "median_speed_km_per_s": 3.3, "median_lifetime_ps": 4.9, "percent_of_heat_capacity_that_carries_half_the_heat": 0.49}, "frequency_below_which_heat_is_carried_cm-1": {"50%": 67, "90%": 184}, "percent_of_heat_by_frequency_cm-1": {"0 to 50": 25, "50 to 100": 48, "100 to 150": 12, "150 to 200": 6, "200 to 250": 2, "250 to 300": 1, "300 to 350": 1, "over 350": 4}, "percent_of_heat_by_branch": {"1": 18, "2": 32, "3": 24, "4": 5, "5": 2, "6": 1, "7 to 60": 18}, "modes_that_carry_the_most_heat": [{"branch": 3, "at": "q = (0, 0, 1/9)", "equivalent_wavevectors": 2, "frequency_cm-1": 51, "speed_km_per_s": 7.4, "lifetime_ps": 15, "percent_of_heat": 5.7}, {"branch": 3, "at": "q = (1/5, 0, 0)", "equivalent_wavevectors": 2, "frequency_cm-1": 52, "speed_km_per_s": 6.7, "lifetime_ps": 12, "percent_of_heat": 4.2}, {"branch": 2, "at": "q = (1/5, 0, 1/9)", "equivalent_wavevectors": 4, "frequency_cm-1": 42, "speed_km_per_s": 4.0, "lifetime_ps": 17, "percent_of_heat": 3.9}, {"branch": 2, "at": "q = (1/5, 1/3, 0)", "equivalent_wavevectors": 4, "frequency_cm-1": 49, "speed_km_per_s": 3.8, "lifetime_ps": 14, "percent_of_heat": 3.4}, {"branch": 3, "at": "q = (1/5, 0, 1/9)", "equivalent_wavevectors": 4, "frequency_cm-1": 67, "speed_km_per_s": 6.3, "lifetime_ps": 5.9, "percent_of_heat": 3.2}, {"branch": 3, "at": "q = (0, 1/3, 1/9)", "equivalent_wavevectors": 4, "frequency_cm-1": 79, "speed_km_per_s": 6.2, "lifetime_ps": 4.2, "percent_of_heat": 2.8}, {"branch": 2, "at": "q = (1/5, 1/3, 1/9)", "equivalent_wavevectors": 8, "frequency_cm-1": 54, "speed_km_per_s": 3.5, "lifetime_ps": 7.7, "percent_of_heat": 2.7}, {"branch": 2, "at": "q = (0, 1/3, 1/9)", "equivalent_wavevectors": 4, "frequency_cm-1": 48, "speed_km_per_s": 3.9, "lifetime_ps": 9.6, "percent_of_heat": 2.6}], "heat_capacity_weighted_anharmonic_linewidth_percent_of_frequency": 3.9, "cubic_forces_at_classical_thermal_displacements_percent_of_harmonic": 22, "four_phonon_percent_of_heat_carrying_phonons_scattering": 10, "tunnelling_percent_of_conductivity": 22}, "structure": {"cell": {"a": 8.845, "b": 11.095, "c": 5.403}, "sites": [["Y", "4a", 0, 0.1023, 0], ["Y", "8b", 0.1933, 0.3946, 0.0467], ["Ga", "4a", 0, 0.3068, 0.5786], ["O", "4a", 0, 0.2849, 0.2421], ["O", "4a", 0, 0.4601, 0.7219], ["O", "8b", 0.1575, 0.2361, 0.7565], ["O", "8b", 0.1604, 0.0167, 0.2742]], "relaxed_in": "r²SCAN", "starting_structure": "a calculated one from the Materials Project"}, "ground_state": {"method": "r²SCAN", "program": "dft", "energy_above_hull_meV_per_atom": 1, "magnetic_order": "none"}, "notes_on_the_results": {"notes": ["The conductivity would be 9% higher without four-phonon scattering, and unchanged in the relaxation-time approximation.", "Our own correction for the longest sound waves, which phono3py's mesh samples poorly, gives 14% of the conductivity.", "A separate calculation of its harmonic spectrum, by frozen waves, found no imaginary mode at its own wavevectors."]}, "run_times": {"this_property": ["Drawing of randomly displaced supercells: 2 s on 4 vCPUs (AMD EPYC).", "r²SCAN single point, 68 runs: from 9 s (60 atoms, 2×2×2 k-mesh) to 72 s (100 atoms, 2×2×2 k-mesh) on 16 vCPUs, summing to 25 min.", "r²SCAN single point, 6 runs (60 atoms, 4 k-points): 39 to 43 s each on 4 vCPUs (Intel Xeon), summing to 4.1 min.", "r²SCAN DFPT permittivity and Born charges with their ground state (20 atoms, 48 k-points, 96-point k-mesh for the field's response in a reduced basis): 68 s on 16 vCPUs (AMD EPYC).", "phono3py and FourPhonon, phonon Boltzmann transport with three-phonon scattering and randomly sampled four-phonon processes, after a fit of force constants to given forces (20 atoms, 270 three-phonon q-points): 6.2 min on 16 vCPUs (AMD EPYC).", "Together these used 9.0 vCPU-hours."]}}